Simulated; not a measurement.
{"material": "bilayer YPS₄", "family": "van der Waals bilayers", "design": {"layer": "YPS4"}, "joint": "bilayer YPS₄", "method": "Two layers in vacuum, at 0 K, with their atoms and lattice relaxed in r²SCAN+rVV10 (PAW, 500 eV, and 700 eV for the lattice). They are also pressed up to 1.2 Å closer and relaxed again, and the lower minimum is kept. Stiffnesses are those between the layers' centres of mass, with each plane of atoms free to move as a whole, and that for shear is the mean of two directions. The parted layers keep the joint's lattice. Where a crystal has two unlike gaps that alternate, only one is calculated. Band gaps are found on a k-mesh, where any spin–orbit shift is r²SCAN's, and any shift to HSE06 is interpolated from a mesh that may be coarser. Energies and forces have no spin–orbit coupling or dipole correction. No other stacking, magnetic order or charge-density wave is sought.", "check_against_measurements": {"summary": "Against the shear modes of few-layer graphene, hBN and 18 stacks of chalcogenides, measured by Raman scattering or pump and probe, the mean shear stiffness was 38% off in a change between two of them, and it met the check's bar only without Bi₂Te₃ (Zhao et al., 2014), which had been set aside beforehand. It was too low in every case, and by 26 to 62% in the tellurides, among them MnBi₂Te₄ (Bartram et al., 2022), the only magnet or ternary, and one crystal's softer direction was threefold off (Froehlicher et al., 2017). Against breathing modes the normal stiffness was too low in 17 of 20 crystals, and most of its error is from Bi₂Te₃ and MnBi₂Te₄, whose measurements others contradict. The gap was 0.15 Å wider on average than 26 bulk crystals' (Crystallography Open Database), or 0.08 Å without the four whose outermost atoms are pnictogens. The work of separation missed its bar, and at 0.19 J/m² off in a change did no better than predicting none.", "properties": {"shear stiffness": {"bar": "met", "least_change_taken_as_resolved": "40%"}, "normal stiffness": {"bar": "missed, with an error in a change of 76% on all 20 crystals, against a bar of 28%, and 104% for predicting no change", "least_change_taken_as_resolved": "80%"}, "gap between the layers": {"bar": "missed, with an error in a change of 0.33 Å, against a bar of 0.15, and 0.64 for predicting no change", "least_change_taken_as_resolved": "0.35 Å"}}, "failed": {"work of separation": "an error in a change of 0.19 J/m², against a bar of 0.10 and 0.19 for predicting no change"}}, "start": "The layers began as they lie in a library's structure of the crystal, which a learned potential had relaxed. The library doesn't list that structure as measured. Their gap began at 2.23 Å. Once relaxed, they were pressed 1.2 Å closer and relaxed again, which led to the same energy, within 0.002 J/m².", "spins": "The calculation has no spin polarisation.", "k_mesh": [11, 9], "values": {"normal_stiffness_GPa_per_nm": 36.2, "breathing_mode_per_cm": 32.0, "breathing_mode_share_of_rigid_motion": 0.99, "shear_stiffness_GPa_per_nm": 14.4, "shear_modes_per_cm": [17.7, 22.1], "gap_between_outermost_nuclei_angstrom": 1.667, "nearest_atoms": "S–S", "nearest_distance_angstrom": 3.59, "work_of_separation_J_per_m2": 0.219, "rigid_pull_angstrom_and_J_per_m2": [[-0.365, 0.0385], [-0.185, 0.0083], [-0.005, 0.0], [0.175, 0.0052], [0.355, 0.018], [0.535, 0.0346], [0.715, 0.0525], [0.895, 0.0704], [1.075, 0.0872]], "one_layer_as_it_lies_in_the_joint": {"method": "HSE06 plus r²SCAN's spin–orbit shift", "band_gap_eV": 3.33}, "bilayer": {"method": "HSE06 plus r²SCAN's spin–orbit shift", "band_gap_eV": 3.23}}, "structure_before_relaxing": {"lattice_angstrom": [[6.5059, 0.0, 0.0], [-5.704, 6.5752, 0.0], [0.0, 0.0, 27.0]], "symbols": ["Y", "S", "Y", "S", "S", "P", "P", "S", "S", "S", "S", "S", "Y", "S", "Y", "S", "S", "P", "P", "S", "S", "S", "S", "S"], "positions_angstrom": [[1.719, 4.267, 9.357], [-2.167, 4.324, 10.401], [5.149, 1.521, 10.259], [-3.15, 4.723, 7.229], [2.529, 1.464, 9.214], [-1.55, 4.531, 8.432], [1.912, 1.257, 11.184], [0.735, 2.907, 11.611], [-5.165, 6.294, 11.366], [-0.177, 6.07, 8.249], [-0.374, 2.881, 8.005], [3.511, 1.066, 12.387], [1.498, 3.874, 16.741], [-2.387, 3.931, 17.786], [4.928, 1.127, 17.643], [-3.37, 4.329, 14.613], [2.308, 1.07, 16.599], [-1.77, 4.138, 15.816], [1.691, 0.863, 18.568], [0.515, 2.514, 18.995], [1.12, 5.9, 18.751], [-0.398, 5.676, 15.634], [-0.594, 2.487, 15.389], [3.291, 0.672, 19.771]], "layer": [0, 0, 0, 0, 0, 0, 0, 0, 0, 0, 0, 0, 1, 1, 1, 1, 1, 1, 1, 1, 1, 1, 1, 1]}, "structure": {"lattice_angstrom": [[6.38, -0.0736, 0.0], [-5.668, 6.5385, 0.0], [0.0, 0.0, 27.0]], "symbols": ["Y", "S", "Y", "S", "S", "P", "P", "S", "S", "S", "S", "S", "Y", "S", "Y", "S", "S", "P", "P", "S", "S", "S", "S", "S"], "positions_angstrom": [[1.685, 4.215, 9.623], [-2.09, 4.309, 10.635], [5.062, 1.382, 10.505], [-3.1, 4.625, 7.454], [2.458, 1.331, 9.496], [-1.508, 4.47, 8.653], [1.878, 1.176, 11.475], [0.728, 2.839, 11.858], [-5.158, 6.194, 11.696], [-0.163, 6.012, 8.442], [-0.339, 2.826, 8.252], [3.468, 0.987, 12.669], [1.395, 3.855, 16.5], [-2.381, 3.979, 17.509], [4.772, 1.021, 17.382], [-3.391, 4.322, 14.336], [2.167, 1.0, 16.37], [-1.801, 4.134, 15.53], [1.586, 0.84, 18.352], [0.417, 2.483, 18.753], [0.952, 5.762, 18.563], [-0.433, 5.655, 15.309], [-0.651, 2.471, 15.147], [3.178, 0.685, 19.551]], "layer": [0, 0, 0, 0, 0, 0, 0, 0, 0, 0, 0, 0, 1, 1, 1, 1, 1, 1, 1, 1, 1, 1, 1, 1]}, "run_times": ["r²SCAN+rVV10 relaxation of the lattice in the DFT code, 2 runs (24 atoms): 505 to 683 s each on 16 vCPUs (AMD EPYC).", "r²SCAN+rVV10 relaxation, 3 runs (12 to 24 atoms): 139 to 435 s each on 16 vCPUs (AMD EPYC, Intel Xeon).", "r²SCAN+rVV10 single points, 19 runs (24 atoms): 121 to 1,234 s each on 16 vCPUs (AMD EPYC, Intel Xeon).", "r²SCAN+rVV10 band edges, 4 runs (12 to 24 atoms): 15 to 47 s each on 16 vCPUs (AMD EPYC).", "r²SCAN spin–orbit band edges (12 atoms): 159 s on 16 vCPUs (AMD EPYC).", "HSE06 band edges, 2 runs (12 to 24 atoms): 185 to 1,272 s each on 16 vCPUs (Intel Xeon).", "r²SCAN spin–orbit band edges (24 atoms): 314 s on 60 vCPUs (AMD EPYC)."]}